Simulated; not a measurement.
{"material": "amorphous Be₀.₆Ti₀.₄O₁.₄ on GaN", "family": "amorphous insulators on GaN and silicon carbide", "design": {"channel": "GaN", "host": "Be", "guest": "Ti", "share": 0.4, "nitrogen": 0}, "what": "one periodic stack of amorphous Be₀.₆Ti₀.₄O₁.₄ and GaN(0001), with two interfaces", "formula": "Be33Ga120Ti22H18N120O86", "method": "Quenched from the melt with the learned potential PET-MAD, and partly relaxed in r²SCAN with the channel's inner planes held. The barriers use this stack's line-up, HSE06 edges for the channel, and dielectric-dependent PBE0 edges for the vibrating glass. The channel is two mirrored halves, whose backs are capped with hydrogen and face each other across a gap.", "check_against_measurements": {"summary": "Barriers for holes were compared with 18 photoemission values from three groups, mostly of simple oxides on GaN. A change of insulator within one group's values was 0.63 eV off, against 1.03 eV for predicting no change, but among the metal oxides alone it was hardly better than predicting no change. Barriers for electrons failed the same check (1.6 eV off, no better than no change), and oxynitrides, the interface's own dipole and the other properties are unchecked.", "properties": {"barrier for holes": {"bar": "missed, with an error in a change of 0.63 eV, where 0.5 was allowed and predicting no change gives 1.03", "least_change_taken_as_resolved": "0.65 eV"}}, "failed": {"barrier for electrons": "an error in a change of 1.63 eV, against a bar of 0.50 and 1.60 for predicting no change"}}, "known_limit": "Against 12 measured cases on GaN and SiC, ten of this method's conduction edges were within about 0.8 eV, as often high as low. MgO's was about 3 eV too low, and that of an oxide of Al and Ti 1.5 eV too high. So a change in the barrier for electrons between insulators was no better than predicting none.", "caveats": ["By our own rule, a cell is partly crystallised if its cations' strongest Bragg peak is over half a perfect crystal's. Glassy ones have 0.15 to 0.4 of it, and some lie between.", "The hybrid's gaps of these glasses can miss those of real films by about 2 eV either way. Silica's is 9.9 eV against a measured 8.9 (Afanas'ev and Stesmans, 2000), and MgO's barriers on GaN are 2.3 eV for holes and 0.1 for electrons, against a measured 1.2 and 2.8 (Supardan and colleagues, 2019)."], "quench_ps": 13.8, "partly_crystallised": false, "strongest_bragg_peak_of_the_cations": 0.136, "barriers_ev": {"electrons": 1.17, "holes": 0.938}, "r2scan_gap_at_one_k_point_ev": 2.304, "largest_force_left_ev_angstrom": 0.163, "structure_from_learned_potential": {"lattice_angstrom": [[9.567, 5.524, 0.0], [-9.567, 5.524, 0.0], [0.0, 0.0, 45.69]], "sites_fractional": [["Ga", 0.9997, 0.501, 0.6123], ["Ga", 0.1692, 0.8392, 0.6148], ["Ga", 0.999, 0.0001, 0.6133], ["Ga", 0.1677, 0.3345, 0.6124], ["Ga", 0.3329, 0.665, 0.6163], ["Ga", 0.3281, 0.169, 0.6156], ["Ga", 0.4973, 0.4998, 0.6134], ["Ga", 0.6665, 0.8415, 0.614], ["Ga", 0.4964, 0.9969, 0.6168], ["Ga", 0.6669, 0.3353, 0.612], ["Ga", 0.8319, 0.6651, 0.6167], ["Ga", 0.8388, 0.167, 0.6118], ["N", 0.1689, 0.6713, 0.6015], ["N", 0.3363, 0.0062, 0.601], ["N", 0.1632, 0.1662, 0.5992], ["N", 0.3338, 0.502, 0.5997], ["N", 0.4958, 0.8327, 0.6007], ["N", 0.4965, 0.3323, 0.5998], ["N", 0.6665, 0.6702, 0.6021], ["N", 0.8351, 0.9995, 0.5982], ["N", 0.6662, 0.1642, 0.6019], ["N", 0.8336, 0.503, 0.5996], ["N", 0.9979, 0.8305, 0.6013], ["N", 0.0026, 0.3362, 0.5982], ["Ga", 0.1679, 0.6679, 0.5579], ["Ga", 0.3343, 0.0014, 0.5579], ["Ga", 0.1663, 0.1664, 0.5569], ["Ga", 0.3335, 0.5009, 0.5571], ["Ga", 0.4991, 0.8332, 0.5579], ["Ga", 0.4985, 0.3326, 0.5572], ["Ga", 0.6672, 0.6675, 0.5581], ["Ga", 0.8339, 0.9996, 0.5564], ["Ga", 0.6659, 0.1653, 0.5578], ["Ga", 0.8337, 0.5011, 0.557], ["Ga", 0.9995, 0.8324, 0.5579], ["Ga", 0.0007, 0.3336, 0.5563], ["N", 0.0, 0.5, 0.5432], ["N", 0.1667, 0.8333, 0.5432], ["N", 0.0, 0.0, 0.5432], ["N", 0.1667, 0.3333, 0.5432], ["N", 0.3333, 0.6667, 0.5432], ["N", 0.3333, 0.1667, 0.5432], ["N", 0.5, 0.5, 0.5432], ["N", 0.6667, 0.8333, 0.5432], ["N", 0.5, 0.0, 0.5432], ["N", 0.6667, 0.3333, 0.5432], ["N", 0.8333, 0.6667, 0.5432], ["N", 0.8333, 0.1667, 0.5432], ["Ga", 0.0, 0.5, 0.5004], ["Ga", 0.1667, 0.8333, 0.5004], ["Ga", 0.0, 0.0, 0.5004], ["Ga", 0.1667, 0.3333, 0.5004], ["Ga", 0.3333, 0.6667, 0.5004], ["Ga", 0.3333, 0.1667, 0.5004], ["Ga", 0.5, 0.5, 0.5004], ["Ga", 0.6667, 0.8333, 0.5004], ["Ga", 0.5, 0.0, 0.5004], ["Ga", 0.6667, 0.3333, 0.5004], ["Ga", 0.8333, 0.6667, 0.5004], ["Ga", 0.8333, 0.1667, 0.5004], ["N", 0.1667, 0.6667, 0.4864], ["N", 0.3333, 1.0, 0.4864], ["N", 0.1667, 0.1667, 0.4864], ["N", 0.3333, 0.5, 0.4864], ["N", 0.5, 0.8333, 0.4864], ["N", 0.5, 0.3333, 0.4864], ["N", 0.6667, 0.6667, 0.4864], ["N", 0.8333, 1.0, 0.4864], ["N", 0.6667, 0.1667, 0.4864], ["N", 0.8333, 0.5, 0.4864], ["N", 0.0, 0.8333, 0.4864], ["N", 1.0, 0.3333, 0.4864], ["Ga", 0.1667, 0.6667, 0.4436], ["Ga", 0.3333, 1.0, 0.4436], ["Ga", 0.1667, 0.1667, 0.4436], ["Ga", 0.3333, 0.5, 0.4436], ["Ga", 0.5, 0.8333, 0.4436], ["Ga", 0.5, 0.3333, 0.4436], ["Ga", 0.6667, 0.6667, 0.4436], ["Ga", 0.8333, 1.0, 0.4436], ["Ga", 0.6667, 0.1667, 0.4436], ["Ga", 0.8333, 0.5, 0.4436], ["Ga", 0.0, 0.8333, 0.4436], ["Ga", 1.0, 0.3333, 0.4436], ["N", 0.0, 0.5, 0.4295], ["N", 0.1667, 0.8333, 0.4295], ["N", 0.0, 0.0, 0.4295], ["N", 0.1667, 0.3333, 0.4295], ["N", 0.3333, 0.6667, 0.4295], ["N", 0.3333, 0.1667, 0.4295], ["N", 0.5, 0.5, 0.4295], ["N", 0.6667, 0.8333, 0.4295], ["N", 0.5, 0.0, 0.4295], ["N", 0.6667, 0.3333, 0.4295], ["N", 0.8333, 0.6667, 0.4295], ["N", 0.8333, 0.1667, 0.4295], ["Ga", 0.0, 0.5, 0.3867], ["Ga", 0.1667, 0.8333, 0.3867], ["Ga", 0.0, 0.0, 0.3867], ["Ga", 0.1667, 0.3333, 0.3867], ["Ga", 0.3333, 0.6667, 0.3867], ["Ga", 0.3333, 0.1667, 0.3867], ["Ga", 0.5, 0.5, 0.3867], ["Ga", 0.6667, 0.8333, 0.3867], ["Ga", 0.5, 0.0, 0.3867], ["Ga", 0.6667, 0.3333, 0.3867], ["Ga", 0.8333, 0.6667, 0.3867], ["Ga", 0.8333, 0.1667, 0.3867], ["N", 0.1667, 0.6667, 0.3727], ["N", 0.3333, 1.0, 0.3727], ["N", 0.1667, 0.1667, 0.3727], ["N", 0.3333, 0.5, 0.3727], ["N", 0.5, 0.8333, 0.3727], ["N", 0.5, 0.3333, 0.3727], ["N", 0.6667, 0.6667, 0.3727], ["N", 0.8333, 1.0, 0.3727], ["N", 0.6667, 0.1667, 0.3727], ["N", 0.8333, 0.5, 0.3727], ["N", 0.0, 0.8333, 0.3727], ["N", 1.0, 0.3333, 0.3727], ["H", 0.3333, 1.0, 0.3504], ["H", 0.1667, 0.1667, 0.3504], ["H", 0.3333, 0.5, 0.3504], ["H", 0.5, 0.8333, 0.3504], ["H", 0.6667, 0.6667, 0.3504], ["H", 0.6667, 0.1667, 0.3504], ["H", 0.8333, 0.5, 0.3504], ["H", 0.0, 0.8333, 0.3504], ["H", 1.0, 0.3333, 0.3504], ["Ga", 0.9989, 0.4954, 0.9992], ["Ga", 0.1701, 0.8343, 0.001], ["Ga", 0.9949, 0.9896, 0.9978], ["Ga", 0.1661, 0.3265, 0.0011], ["Ga", 0.3278, 0.6602, 0.001], ["Ga", 0.3308, 0.1637, 0.0003], ["Ga", 0.5007, 0.4993, 0.0005], ["Ga", 0.6599, 0.8337, 0.9967], ["Ga", 0.4967, 0.0003, 0.0009], ["Ga", 0.6672, 0.3321, 0.9952], ["Ga", 0.8362, 0.6595, 0.999], ["Ga", 0.8272, 0.1604, 0.9995], ["N", 0.1628, 0.6632, 0.0138], ["N", 0.333, 0.0, 0.0152], ["N", 0.1603, 0.1582, 0.0137], ["N", 0.3313, 0.4947, 0.0149], ["N", 0.4945, 0.8304, 0.0137], ["N", 0.5015, 0.3316, 0.0124], ["N", 0.6713, 0.6703, 0.012], ["N", 0.8297, 0.9941, 0.0124], ["N", 0.6644, 0.1674, 0.0135], ["N", 0.8315, 0.4925, 0.0135], ["N", 0.9993, 0.8278, 0.014], ["N", 0.9974, 0.327, 0.013], ["Ga", 0.1658, 0.6661, 0.0568], ["Ga", 0.3335, 0.0001, 0.0573], ["Ga", 0.1655, 0.1649, 0.0566], ["Ga", 0.3334, 0.4992, 0.0573], ["Ga", 0.5, 0.8332, 0.0566], ["Ga", 0.5013, 0.3331, 0.0559], ["Ga", 0.6683, 0.6683, 0.0558], ["Ga", 0.8329, 0.9987, 0.0558], ["Ga", 0.6666, 0.168, 0.0562], ["Ga", 0.8325, 0.4985, 0.0562], ["Ga", 0.9997, 0.8327, 0.0565], ["Ga", 0.9994, 0.3324, 0.0564], ["N", 0.0, 0.5, 0.0709], ["N", 0.1667, 0.8333, 0.0709], ["N", 0.0, 0.0, 0.0709], ["N", 0.1667, 0.3333, 0.0709], ["N", 0.3333, 0.6667, 0.0709], ["N", 0.3333, 0.1667, 0.0709], ["N", 0.5, 0.5, 0.0709], ["N", 0.6667, 0.8333, 0.0709], ["N", 0.5, 0.0, 0.0709], ["N", 0.6667, 0.3333, 0.0709], ["N", 0.8333, 0.6667, 0.0709], ["N", 0.8333, 0.1667, 0.0709], ["Ga", 0.0, 0.5, 0.1137], ["Ga", 0.1667, 0.8333, 0.1137], ["Ga", 0.0, 0.0, 0.1137], ["Ga", 0.1667, 0.3333, 0.1137], ["Ga", 0.3333, 0.6667, 0.1137], ["Ga", 0.3333, 0.1667, 0.1137], ["Ga", 0.5, 0.5, 0.1137], ["Ga", 0.6667, 0.8333, 0.1137], ["Ga", 0.5, 0.0, 0.1137], ["Ga", 0.6667, 0.3333, 0.1137], ["Ga", 0.8333, 0.6667, 0.1137], ["Ga", 0.8333, 0.1667, 0.1137], ["N", 0.1667, 0.6667, 0.1277], ["N", 0.3333, 1.0, 0.1277], ["N", 0.1667, 0.1667, 0.1277], ["N", 0.3333, 0.5, 0.1277], ["N", 0.5, 0.8333, 0.1277], ["N", 0.5, 0.3333, 0.1277], ["N", 0.6667, 0.6667, 0.1277], ["N", 0.8333, 1.0, 0.1277], ["N", 0.6667, 0.1667, 0.1277], ["N", 0.8333, 0.5, 0.1277], ["N", 0.0, 0.8333, 0.1277], ["N", 1.0, 0.3333, 0.1277], ["Ga", 0.1667, 0.6667, 0.1705], ["Ga", 0.3333, 1.0, 0.1705], ["Ga", 0.1667, 0.1667, 0.1705], ["Ga", 0.3333, 0.5, 0.1705], ["Ga", 0.5, 0.8333, 0.1705], ["Ga", 0.5, 0.3333, 0.1705], ["Ga", 0.6667, 0.6667, 0.1705], ["Ga", 0.8333, 1.0, 0.1705], ["Ga", 0.6667, 0.1667, 0.1705], ["Ga", 0.8333, 0.5, 0.1705], ["Ga", 0.0, 0.8333, 0.1705], ["Ga", 1.0, 0.3333, 0.1705], ["N", 0.0, 0.5, 0.1845], ["N", 0.1667, 0.8333, 0.1845], ["N", 0.0, 0.0, 0.1845], ["N", 0.1667, 0.3333, 0.1845], ["N", 0.3333, 0.6667, 0.1845], ["N", 0.3333, 0.1667, 0.1845], ["N", 0.5, 0.5, 0.1845], ["N", 0.6667, 0.8333, 0.1845], ["N", 0.5, 0.0, 0.1845], ["N", 0.6667, 0.3333, 0.1845], ["N", 0.8333, 0.6667, 0.1845], ["N", 0.8333, 0.1667, 0.1845], ["Ga", 0.0, 0.5, 0.2274], ["Ga", 0.1667, 0.8333, 0.2274], ["Ga", 0.0, 0.0, 0.2274], ["Ga", 0.1667, 0.3333, 0.2274], ["Ga", 0.3333, 0.6667, 0.2274], ["Ga", 0.3333, 0.1667, 0.2274], ["Ga", 0.5, 0.5, 0.2274], ["Ga", 0.6667, 0.8333, 0.2274], ["Ga", 0.5, 0.0, 0.2274], ["Ga", 0.6667, 0.3333, 0.2274], ["Ga", 0.8333, 0.6667, 0.2274], ["Ga", 0.8333, 0.1667, 0.2274], ["N", 0.1667, 0.6667, 0.2414], ["N", 0.3333, 1.0, 0.2414], ["N", 0.1667, 0.1667, 0.2414], ["N", 0.3333, 0.5, 0.2414], ["N", 0.5, 0.8333, 0.2414], ["N", 0.5, 0.3333, 0.2414], ["N", 0.6667, 0.6667, 0.2414], ["N", 0.8333, 1.0, 0.2414], ["N", 0.6667, 0.1667, 0.2414], ["N", 0.8333, 0.5, 0.2414], ["N", 0.0, 0.8333, 0.2414], ["N", 1.0, 0.3333, 0.2414], ["H", 0.3333, 1.0, 0.2637], ["H", 0.1667, 0.1667, 0.2637], ["H", 0.3333, 0.5, 0.2637], ["H", 0.5, 0.8333, 0.2637], ["H", 0.6667, 0.6667, 0.2637], ["H", 0.6667, 0.1667, 0.2637], ["H", 0.8333, 0.5, 0.2637], ["H", 0.0, 0.8333, 0.2637], ["H", 1.0, 0.3333, 0.2637], ["Be", 0.8305, 0.416, 0.8202], ["O", 0.0785, 0.9936, 0.8277], ["O", 0.1737, 0.3184, 0.9591], ["O", 0.3318, 0.0472, 0.695], ["Ti", 0.0544, 0.953, 0.7466], ["Be", 0.311, 0.3332, 0.6673], ["O", 0.7052, 0.3623, 0.9554], ["O", 0.0195, 0.827, 0.7007], ["Be", 0.7801, 0.389, 0.7703], ["O", 0.0936, 0.8105, 0.851], ["Be", 0.5718, 0.9776, 0.7582], ["O", 0.6913, 0.0247, 0.8225], ["Be", 0.1819, 0.9721, 0.8458], ["O", 0.3256, 0.0527, 0.8594], ["O", 0.6656, 0.9241, 0.7694], ["O", 0.4403, 0.1587, 0.7497], ["O", 0.771, 0.1142, 0.9607], ["O", 0.1733, 0.3478, 0.7509], ["O", 0.7066, 0.1926, 0.6872], ["O", 0.5569, 0.7618, 0.8129], ["Be", 0.4973, 0.3062, 0.7704], ["Ti", 0.3578, 0.1774, 0.8937], ["Be", 0.4938, 0.6288, 0.7893], ["Be", 0.5353, 0.6405, 0.8352], ["Ti", 0.382, 0.9139, 0.8712], ["O", 0.6576, 0.4361, 0.7632], ["O", 0.4807, 0.4723, 0.6547], ["O", 0.2387, 0.2153, 0.9114], ["O", 0.5447, 0.3002, 0.8971], ["O", 0.1093, 0.0859, 0.7739], ["O", 0.9807, 0.9451, 0.9582], ["O", 0.235, 0.7257, 0.8823], ["O", 0.9489, 0.5812, 0.7038], ["O", 0.4668, 0.9832, 0.7794], ["O", 0.9974, 0.4702, 0.6518], ["Ti", 0.2116, 0.5367, 0.7622], ["O", 0.7349, 0.2626, 0.7969], ["O", 0.0699, 0.4217, 0.9022], ["Be", 0.2379, 0.2221, 0.9442], ["O", 0.8894, 0.6409, 0.9598], ["Ti", 0.0677, 0.3481, 0.8246], ["O", 0.1449, 0.0838, 0.7153], ["O", 0.1926, 0.8898, 0.6543], ["O", 0.2018, 0.9008, 0.7503], ["O", 0.3972, 0.8637, 0.8344], ["O", 0.3524, 0.6686, 0.7838], ["Be", 0.3331, 0.3819, 0.8296], ["O", 0.4927, 0.2339, 0.8071], ["O", 0.9624, 0.1543, 0.8234], ["Ti", 0.0972, 0.733, 0.7241], ["O", 0.8353, 0.4418, 0.9087], ["Be", 0.9923, 0.8327, 0.831], ["O", 0.8735, 0.7128, 0.8148], ["O", 0.6357, 0.0508, 0.7292], ["O", 0.4542, 0.6556, 0.8653], ["O", 0.8986, 0.1726, 0.6504], ["O", 0.0952, 0.5799, 0.7431], ["Ti", 0.0176, 0.8126, 0.9432], ["O", 0.9354, 0.3963, 0.8455], ["O", 0.208, 0.2803, 0.8082], ["Ti", 0.0193, 0.3405, 0.6685], ["O", 0.862, 0.8757, 0.7427], ["Be", 0.1017, 0.7541, 0.8808], ["O", 0.5989, 0.836, 0.9568], ["O", 0.3402, 0.0192, 0.9123], ["O", 0.4823, 0.021, 0.9597], ["Ti", 0.6321, 0.9891, 0.6835], ["O", 0.6171, 0.6865, 0.9111], ["Ti", 0.626, 0.0272, 0.9379], ["Be", 0.8594, 0.4836, 0.9447], ["Be", 0.8843, 0.6722, 0.6904], ["O", 0.6904, 0.1837, 0.9117], ["Be", 0.9479, 0.4573, 0.7225], ["O", 0.0909, 0.4417, 0.7924], ["O", 0.3916, 0.319, 0.8548], ["O", 0.3284, 0.561, 0.7252], ["Be", 0.6643, 0.9051, 0.8022], ["Ti", 0.7264, 0.618, 0.7489], ["O", 0.184, 0.3542, 0.6539], ["Be", 0.358, 0.0062, 0.7607], ["Ti", 0.375, 0.2056, 0.7167], ["O", 0.5088, 0.5286, 0.9611], ["O", 0.5556, 0.319, 0.6988], ["O", 0.5961, 0.6431, 0.7633], ["O", 0.2807, 0.1811, 0.6544], ["Ti", 0.2789, 0.5756, 0.8784], ["O", 0.8141, 0.3461, 0.739], ["O", 0.9186, 0.152, 0.7488], ["Ti", 0.5864, 0.1148, 0.811], ["Be", 0.8587, 0.0154, 0.6639], ["Be", 0.598, 0.6716, 0.8791], ["O", 0.374, 0.3297, 0.7557], ["O", 0.3107, 0.1487, 0.9603], ["Be", 0.326, 0.9238, 0.6756], ["Be", 0.4183, 0.7747, 0.8107], ["Be", 0.6559, 0.1045, 0.8801], ["O", 0.3313, 0.3428, 0.7014], ["O", 0.9872, 0.9897, 0.6548], ["Be", 0.7536, 0.6079, 0.8354], ["O", 0.2167, 0.4385, 0.85], ["O", 0.6971, 0.9205, 0.6509], ["Be", 0.6695, 0.3188, 0.9193], ["Be", 0.3294, 0.0148, 0.9467], ["O", 0.3253, 0.5397, 0.9143], ["O", 0.0281, 0.7748, 0.9065], ["Ti", 0.1596, 0.4648, 0.941], ["O", 0.4515, 0.513, 0.8139], ["Ti", 0.4967, 0.6523, 0.9391], ["O", 0.94, 0.7151, 0.7574], ["O", 0.7194, 0.4523, 0.8377], ["Be", 0.0823, 0.1161, 0.8105], ["O", 0.5396, 0.9488, 0.8913], ["O", 0.2595, 0.7817, 0.6996], ["O", 0.6691, 0.6587, 0.8521], ["O", 0.5299, 0.8202, 0.7016], ["O", 0.8114, 0.0158, 0.6963], ["Be", 0.6246, 0.2591, 0.6778], ["Be", 0.8256, 0.1056, 0.8405], ["O", 0.6591, 0.3563, 0.6516], ["Ti", 0.6309, 0.487, 0.6748], ["O", 0.7208, 0.6065, 0.7076], ["Be", 0.7238, 0.2115, 0.7219], ["Be", 0.9212, 0.6518, 0.7892], ["O", 0.5921, 0.1589, 0.8521], ["Be", 0.224, 0.2616, 0.7732], ["Ti", 0.8954, 0.3437, 0.8863], ["O", 0.8163, 0.153, 0.8718], ["O", 0.8918, 0.5056, 0.7921], ["Ti", 0.3562, 0.6838, 0.6948], ["Ti", 0.1407, 0.0026, 0.6776], ["Ti", 0.541, 0.3029, 0.8451], ["Be", 0.3191, 0.4079, 0.731], ["O", 0.0051, 0.4748, 0.9577], ["O", 0.4769, 0.9755, 0.6581], ["O", 0.1924, 0.8664, 0.9603], ["O", 0.0163, 0.3607, 0.708], ["O", 0.2994, 0.6185, 0.9612], ["O", 0.8051, 0.6345, 0.6574], ["Be", 0.032, 0.28, 0.7348], ["O", 0.3412, 0.651, 0.6563], ["Ti", 0.7904, 0.9911, 0.7374]]}, "structure_after_r2scan": {"lattice_angstrom": [[9.567, 5.524, 0.0], [-9.567, 5.524, 0.0], [0.0, 0.0, 45.69]], "sites_fractional": [["Ga", 0.0004, 0.5017, 0.6127], ["Ga", 0.1701, 0.84, 0.615], ["Ga", 0.9999, 0.001, 0.6135], ["Ga", 0.168, 0.3352, 0.6124], ["Ga", 0.3341, 0.6658, 0.6165], ["Ga", 0.3292, 0.1703, 0.6157], ["Ga", 0.4987, 0.5011, 0.6135], ["Ga", 0.6676, 0.8425, 0.6145], ["Ga", 0.497, 0.9974, 0.6172], ["Ga", 0.6673, 0.3361, 0.6125], ["Ga", 0.8333, 0.666, 0.6167], ["Ga", 0.8395, 0.1679, 0.6122], ["N", 0.1697, 0.6718, 0.6016], ["N", 0.3373, 0.007, 0.6011], ["N", 0.1639, 0.1669, 0.5992], ["N", 0.3347, 0.5028, 0.5997], ["N", 0.4972, 0.8336, 0.6009], ["N", 0.4977, 0.3336, 0.5999], ["N", 0.668, 0.6714, 0.6022], ["N", 0.836, 0.0007, 0.5984], ["N", 0.6669, 0.1652, 0.6021], ["N", 0.8344, 0.5034, 0.5997], ["N", 0.9991, 0.8318, 0.6014], ["N", 0.003, 0.3371, 0.5984], ["Ga", 0.168, 0.668, 0.5581], ["Ga", 0.3346, 0.0017, 0.5581], ["Ga", 0.1663, 0.1665, 0.557], ["Ga", 0.3337, 0.501, 0.5572], ["Ga", 0.4993, 0.8333, 0.5581], ["Ga", 0.4986, 0.3328, 0.5573], ["Ga", 0.6674, 0.6678, 0.5582], ["Ga", 0.8339, 0.9998, 0.5566], ["Ga", 0.6659, 0.1655, 0.558], ["Ga", 0.8338, 0.5012, 0.5572], ["Ga", 0.9996, 0.8326, 0.558], ["Ga", 0.0007, 0.3338, 0.5565], ["N", 0.0, 0.5, 0.5432], ["N", 0.1667, 0.8333, 0.5432], ["N", 0.0, 0.0, 0.5432], ["N", 0.1667, 0.3333, 0.5432], ["N", 0.3333, 0.6667, 0.5432], ["N", 0.3333, 0.1667, 0.5432], ["N", 0.5, 0.5, 0.5432], ["N", 0.6667, 0.8333, 0.5432], ["N", 0.5, 0.0, 0.5432], ["N", 0.6667, 0.3333, 0.5432], ["N", 0.8333, 0.6667, 0.5432], ["N", 0.8333, 0.1667, 0.5432], ["Ga", 0.0, 0.5, 0.5004], ["Ga", 0.1667, 0.8333, 0.5004], ["Ga", 0.0, 0.0, 0.5004], ["Ga", 0.1667, 0.3333, 0.5004], ["Ga", 0.3333, 0.6667, 0.5004], ["Ga", 0.3333, 0.1667, 0.5004], ["Ga", 0.5, 0.5, 0.5004], ["Ga", 0.6667, 0.8333, 0.5004], ["Ga", 0.5, 0.0, 0.5004], ["Ga", 0.6667, 0.3333, 0.5004], ["Ga", 0.8333, 0.6667, 0.5004], ["Ga", 0.8333, 0.1667, 0.5004], ["N", 0.1667, 0.6667, 0.4864], ["N", 0.3333, 1.0, 0.4864], ["N", 0.1667, 0.1667, 0.4864], ["N", 0.3333, 0.5, 0.4864], ["N", 0.5, 0.8333, 0.4864], ["N", 0.5, 0.3333, 0.4864], ["N", 0.6667, 0.6667, 0.4864], ["N", 0.8333, 1.0, 0.4864], ["N", 0.6667, 0.1667, 0.4864], ["N", 0.8333, 0.5, 0.4864], ["N", 0.0, 0.8333, 0.4864], ["N", 1.0, 0.3333, 0.4864], ["Ga", 0.1667, 0.6667, 0.4436], ["Ga", 0.3333, 1.0, 0.4436], ["Ga", 0.1667, 0.1667, 0.4436], ["Ga", 0.3333, 0.5, 0.4436], ["Ga", 0.5, 0.8333, 0.4436], ["Ga", 0.5, 0.3333, 0.4436], ["Ga", 0.6667, 0.6667, 0.4436], ["Ga", 0.8333, 1.0, 0.4436], ["Ga", 0.6667, 0.1667, 0.4436], ["Ga", 0.8333, 0.5, 0.4436], ["Ga", 0.0, 0.8333, 0.4436], ["Ga", 1.0, 0.3333, 0.4436], ["N", 0.0, 0.5, 0.4295], ["N", 0.1667, 0.8333, 0.4295], ["N", 0.0, 0.0, 0.4295], ["N", 0.1667, 0.3333, 0.4295], ["N", 0.3333, 0.6667, 0.4295], ["N", 0.3333, 0.1667, 0.4295], ["N", 0.5, 0.5, 0.4295], ["N", 0.6667, 0.8333, 0.4295], ["N", 0.5, 0.0, 0.4295], ["N", 0.6667, 0.3333, 0.4295], ["N", 0.8333, 0.6667, 0.4295], ["N", 0.8333, 0.1667, 0.4295], ["Ga", 0.0, 0.5, 0.3867], ["Ga", 0.1667, 0.8333, 0.3867], ["Ga", 0.0, 0.0, 0.3867], ["Ga", 0.1667, 0.3333, 0.3867], ["Ga", 0.3333, 0.6667, 0.3867], ["Ga", 0.3333, 0.1667, 0.3867], ["Ga", 0.5, 0.5, 0.3867], ["Ga", 0.6667, 0.8333, 0.3867], ["Ga", 0.5, 0.0, 0.3867], ["Ga", 0.6667, 0.3333, 0.3867], ["Ga", 0.8333, 0.6667, 0.3867], ["Ga", 0.8333, 0.1667, 0.3867], ["N", 0.1667, 0.6667, 0.3727], ["N", 0.3333, 1.0, 0.3727], ["N", 0.1667, 0.1667, 0.3727], ["N", 0.3333, 0.5, 0.3727], ["N", 0.5, 0.8333, 0.3727], ["N", 0.5, 0.3333, 0.3727], ["N", 0.6667, 0.6667, 0.3727], ["N", 0.8333, 1.0, 0.3727], ["N", 0.6667, 0.1667, 0.3727], ["N", 0.8333, 0.5, 0.3727], ["N", 0.0, 0.8333, 0.3727], ["N", 1.0, 0.3333, 0.3727], ["H", 0.3333, 1.0, 0.3504], ["H", 0.1667, 0.1667, 0.3504], ["H", 0.3333, 0.5, 0.3504], ["H", 0.5, 0.8333, 0.3504], ["H", 0.6667, 0.6667, 0.3504], ["H", 0.6667, 0.1667, 0.3504], ["H", 0.8333, 0.5, 0.3504], ["H", 0.0, 0.8333, 0.3504], ["H", 1.0, 0.3333, 0.3504], ["Ga", 0.0008, 0.4976, 0.9994], ["Ga", 0.1718, 0.8362, 0.0013], ["Ga", 0.9969, 0.9925, 0.998], ["Ga", 0.1675, 0.3288, 0.0012], ["Ga", 0.3293, 0.6619, 0.0012], ["Ga", 0.3324, 0.1659, 0.0007], ["Ga", 0.501, 0.5002, 0.0007], ["Ga", 0.6613, 0.8348, 0.9973], ["Ga", 0.4986, 0.0017, 0.0016], ["Ga", 0.6691, 0.3341, 0.9957], ["Ga", 0.8382, 0.6616, 0.999], ["Ga", 0.8288, 0.1618, 0.9996], ["N", 0.1645, 0.6653, 0.014], ["N", 0.3346, 0.002, 0.0155], ["N", 0.162, 0.1606, 0.014], ["N", 0.3325, 0.4964, 0.0152], ["N", 0.4961, 0.8317, 0.014], ["N", 0.5032, 0.3334, 0.0128], ["N", 0.6723, 0.671, 0.012], ["N", 0.8312, 0.9954, 0.0127], ["N", 0.6665, 0.1691, 0.0137], ["N", 0.8335, 0.495, 0.0137], ["N", 0.0007, 0.8299, 0.0141], ["N", 0.9987, 0.3287, 0.013], ["Ga", 0.166, 0.6664, 0.0568], ["Ga", 0.3336, 0.0004, 0.0575], ["Ga", 0.1655, 0.1653, 0.0567], ["Ga", 0.3333, 0.4994, 0.0573], ["Ga", 0.4999, 0.8333, 0.0568], ["Ga", 0.5015, 0.3334, 0.056], ["Ga", 0.6684, 0.6683, 0.0558], ["Ga", 0.8331, 0.9989, 0.0559], ["Ga", 0.6669, 0.1683, 0.0563], ["Ga", 0.8328, 0.4989, 0.0562], ["Ga", 0.9997, 0.8329, 0.0565], ["Ga", 0.9995, 0.3326, 0.0564], ["N", 0.0, 0.5, 0.0709], ["N", 0.1667, 0.8333, 0.0709], ["N", 0.0, 0.0, 0.0709], ["N", 0.1667, 0.3333, 0.0709], ["N", 0.3333, 0.6667, 0.0709], ["N", 0.3333, 0.1667, 0.0709], ["N", 0.5, 0.5, 0.0709], ["N", 0.6667, 0.8333, 0.0709], ["N", 0.5, 0.0, 0.0709], ["N", 0.6667, 0.3333, 0.0709], ["N", 0.8333, 0.6667, 0.0709], ["N", 0.8333, 0.1667, 0.0709], ["Ga", 0.0, 0.5, 0.1137], ["Ga", 0.1667, 0.8333, 0.1137], ["Ga", 0.0, 0.0, 0.1137], ["Ga", 0.1667, 0.3333, 0.1137], ["Ga", 0.3333, 0.6667, 0.1137], ["Ga", 0.3333, 0.1667, 0.1137], ["Ga", 0.5, 0.5, 0.1137], ["Ga", 0.6667, 0.8333, 0.1137], ["Ga", 0.5, 0.0, 0.1137], ["Ga", 0.6667, 0.3333, 0.1137], ["Ga", 0.8333, 0.6667, 0.1137], ["Ga", 0.8333, 0.1667, 0.1137], ["N", 0.1667, 0.6667, 0.1277], ["N", 0.3333, 1.0, 0.1277], ["N", 0.1667, 0.1667, 0.1277], ["N", 0.3333, 0.5, 0.1277], ["N", 0.5, 0.8333, 0.1277], ["N", 0.5, 0.3333, 0.1277], ["N", 0.6667, 0.6667, 0.1277], ["N", 0.8333, 1.0, 0.1277], ["N", 0.6667, 0.1667, 0.1277], ["N", 0.8333, 0.5, 0.1277], ["N", 0.0, 0.8333, 0.1277], ["N", 1.0, 0.3333, 0.1277], ["Ga", 0.1667, 0.6667, 0.1705], ["Ga", 0.3333, 1.0, 0.1705], ["Ga", 0.1667, 0.1667, 0.1705], ["Ga", 0.3333, 0.5, 0.1705], ["Ga", 0.5, 0.8333, 0.1705], ["Ga", 0.5, 0.3333, 0.1705], ["Ga", 0.6667, 0.6667, 0.1705], ["Ga", 0.8333, 1.0, 0.1705], ["Ga", 0.6667, 0.1667, 0.1705], ["Ga", 0.8333, 0.5, 0.1705], ["Ga", 0.0, 0.8333, 0.1705], ["Ga", 1.0, 0.3333, 0.1705], ["N", 0.0, 0.5, 0.1845], ["N", 0.1667, 0.8333, 0.1845], ["N", 0.0, 0.0, 0.1845], ["N", 0.1667, 0.3333, 0.1845], ["N", 0.3333, 0.6667, 0.1845], ["N", 0.3333, 0.1667, 0.1845], ["N", 0.5, 0.5, 0.1845], ["N", 0.6667, 0.8333, 0.1845], ["N", 0.5, 0.0, 0.1845], ["N", 0.6667, 0.3333, 0.1845], ["N", 0.8333, 0.6667, 0.1845], ["N", 0.8333, 0.1667, 0.1845], ["Ga", 0.0, 0.5, 0.2274], ["Ga", 0.1667, 0.8333, 0.2274], ["Ga", 0.0, 0.0, 0.2274], ["Ga", 0.1667, 0.3333, 0.2274], ["Ga", 0.3333, 0.6667, 0.2274], ["Ga", 0.3333, 0.1667, 0.2274], ["Ga", 0.5, 0.5, 0.2274], ["Ga", 0.6667, 0.8333, 0.2274], ["Ga", 0.5, 0.0, 0.2274], ["Ga", 0.6667, 0.3333, 0.2274], ["Ga", 0.8333, 0.6667, 0.2274], ["Ga", 0.8333, 0.1667, 0.2274], ["N", 0.1667, 0.6667, 0.2414], ["N", 0.3333, 1.0, 0.2414], ["N", 0.1667, 0.1667, 0.2414], ["N", 0.3333, 0.5, 0.2414], ["N", 0.5, 0.8333, 0.2414], ["N", 0.5, 0.3333, 0.2414], ["N", 0.6667, 0.6667, 0.2414], ["N", 0.8333, 1.0, 0.2414], ["N", 0.6667, 0.1667, 0.2414], ["N", 0.8333, 0.5, 0.2414], ["N", 0.0, 0.8333, 0.2414], ["N", 1.0, 0.3333, 0.2414], ["H", 0.3333, 1.0, 0.2637], ["H", 0.1667, 0.1667, 0.2637], ["H", 0.3333, 0.5, 0.2637], ["H", 0.5, 0.8333, 0.2637], ["H", 0.6667, 0.6667, 0.2637], ["H", 0.6667, 0.1667, 0.2637], ["H", 0.8333, 0.5, 0.2637], ["H", 0.0, 0.8333, 0.2637], ["H", 1.0, 0.3333, 0.2637], ["Be", 0.8298, 0.4103, 0.82], ["O", 0.0821, 0.9932, 0.8267], ["O", 0.1752, 0.3211, 0.9593], ["O", 0.3349, 0.0506, 0.6944], ["Ti", 0.0624, 0.9587, 0.7472], ["Be", 0.3096, 0.3339, 0.6667], ["O", 0.7083, 0.367, 0.9561], ["O", 0.0214, 0.8294, 0.7009], ["Be", 0.7821, 0.3905, 0.771], ["O", 0.0862, 0.8042, 0.8504], ["Be", 0.58, 0.9845, 0.7595], ["O", 0.707, 0.0338, 0.8242], ["Be", 0.1784, 0.9655, 0.8459], ["O", 0.3148, 0.0457, 0.8622], ["O", 0.6747, 0.9331, 0.7711], ["O", 0.4496, 0.1728, 0.7488], ["O", 0.7771, 0.1146, 0.9609], ["O", 0.1771, 0.3538, 0.7512], ["O", 0.704, 0.1948, 0.6879], ["O", 0.5701, 0.7691, 0.8137], ["Be", 0.5125, 0.3319, 0.7614], ["Ti", 0.3573, 0.1778, 0.8951], ["Be", 0.5042, 0.6373, 0.7898], ["Be", 0.5476, 0.6459, 0.8359], ["Ti", 0.406, 0.9369, 0.8719], ["O", 0.6688, 0.4506, 0.7622], ["O", 0.4836, 0.4773, 0.6547], ["O", 0.2381, 0.2159, 0.9122], ["O", 0.5507, 0.3031, 0.8972], ["O", 0.1204, 0.0953, 0.7731], ["O", 0.9899, 0.9556, 0.9584], ["O", 0.2516, 0.7476, 0.8825], ["O", 0.9501, 0.5839, 0.705], ["O", 0.473, 0.9926, 0.7793], ["O", 0.9975, 0.4709, 0.6523], ["Ti", 0.2201, 0.5435, 0.7634], ["O", 0.7299, 0.2635, 0.798], ["O", 0.0673, 0.419, 0.9039], ["Be", 0.2367, 0.2228, 0.9451], ["O", 0.8933, 0.6472, 0.9598], ["Ti", 0.0729, 0.3604, 0.8265], ["O", 0.1485, 0.0867, 0.7148], ["O", 0.1936, 0.8895, 0.6544], ["O", 0.2123, 0.9124, 0.7498], ["O", 0.4149, 0.878, 0.8348], ["O", 0.3637, 0.6747, 0.785], ["Be", 0.3604, 0.3782, 0.8269], ["O", 0.4895, 0.21, 0.816], ["O", 0.9806, 0.166, 0.8263], ["Ti", 0.0984, 0.7344, 0.7257], ["O", 0.8383, 0.4471, 0.9097], ["Be", 0.9907, 0.8316, 0.8299], ["O", 0.8705, 0.7113, 0.8138], ["O", 0.6405, 0.0531, 0.7299], ["O", 0.4688, 0.6669, 0.8655], ["O", 0.8978, 0.1736, 0.6508], ["O", 0.1009, 0.5848, 0.744], ["Ti", 0.0232, 0.8203, 0.9435], ["O", 0.9331, 0.3896, 0.8453], ["O", 0.2259, 0.2857, 0.8083], ["Ti", 0.0198, 0.3416, 0.6689], ["O", 0.8654, 0.8762, 0.7438], ["Be", 0.1151, 0.7685, 0.8807], ["O", 0.6009, 0.8359, 0.9578], ["O", 0.3552, 0.03, 0.9139], ["O", 0.4862, 0.0228, 0.9608], ["Ti", 0.6341, 0.9908, 0.6842], ["O", 0.6197, 0.6836, 0.9122], ["Ti", 0.6285, 0.0265, 0.9387], ["Be", 0.8619, 0.4891, 0.9452], ["Be", 0.8879, 0.675, 0.6906], ["O", 0.7023, 0.1915, 0.9131], ["Be", 0.9487, 0.4587, 0.7231], ["O", 0.1012, 0.4506, 0.7933], ["O", 0.4039, 0.3257, 0.8557], ["O", 0.3329, 0.567, 0.7253], ["Be", 0.6786, 0.915, 0.804], ["Ti", 0.7373, 0.6378, 0.7485], ["O", 0.1833, 0.3551, 0.6536], ["Be", 0.3691, 0.0196, 0.7603], ["Ti", 0.371, 0.2077, 0.7152], ["O", 0.5034, 0.5244, 0.9613], ["O", 0.5569, 0.3278, 0.699], ["O", 0.6013, 0.6521, 0.7628], ["O", 0.2842, 0.1848, 0.6543], ["Ti", 0.2951, 0.5988, 0.8784], ["O", 0.8157, 0.3464, 0.7397], ["O", 0.9238, 0.1553, 0.7492], ["Ti", 0.583, 0.1116, 0.8134], ["Be", 0.8593, 0.017, 0.6642], ["Be", 0.6055, 0.673, 0.8801], ["O", 0.3817, 0.3439, 0.7535], ["O", 0.3133, 0.1521, 0.9608], ["Be", 0.3273, 0.9246, 0.6758], ["Be", 0.4314, 0.7822, 0.8118], ["Be", 0.6686, 0.1017, 0.8832], ["O", 0.3272, 0.3447, 0.7006], ["O", 0.9884, 0.9913, 0.655], ["Be", 0.7586, 0.6062, 0.8359], ["O", 0.2162, 0.463, 0.8513], ["O", 0.699, 0.9196, 0.6517], ["Be", 0.6755, 0.3221, 0.9203], ["Be", 0.3354, 0.02, 0.948], ["O", 0.3271, 0.5486, 0.9143], ["O", 0.0449, 0.7936, 0.9067], ["Ti", 0.1616, 0.4685, 0.9412], ["O", 0.4676, 0.52, 0.814], ["Ti", 0.4981, 0.6533, 0.9397], ["O", 0.9538, 0.7229, 0.7579], ["O", 0.7263, 0.4507, 0.8391], ["Be", 0.095, 0.1268, 0.8125], ["O", 0.5505, 0.9488, 0.8962], ["O", 0.2629, 0.7865, 0.7004], ["O", 0.6781, 0.6588, 0.8536], ["O", 0.5329, 0.8228, 0.7023], ["O", 0.8144, 0.0189, 0.6969], ["Be", 0.6259, 0.2656, 0.6786], ["Be", 0.8389, 0.1122, 0.8425], ["O", 0.6604, 0.3603, 0.652], ["Ti", 0.6341, 0.4941, 0.675], ["O", 0.7256, 0.616, 0.7075], ["Be", 0.7252, 0.213, 0.7224], ["Be", 0.924, 0.6511, 0.7894], ["O", 0.5855, 0.1385, 0.8578], ["Be", 0.2321, 0.2691, 0.7731], ["Ti", 0.8951, 0.3423, 0.8883], ["O", 0.8256, 0.1524, 0.8742], ["O", 0.895, 0.5054, 0.7925], ["Ti", 0.3578, 0.6888, 0.6951], ["Ti", 0.1379, 0.9987, 0.6778], ["Ti", 0.5548, 0.3045, 0.8513], ["Be", 0.3194, 0.4142, 0.7299], ["O", 0.0088, 0.4803, 0.9582], ["O", 0.4781, 0.9746, 0.6584], ["O", 0.1963, 0.8708, 0.9609], ["O", 0.0175, 0.364, 0.7085], ["O", 0.303, 0.6216, 0.9617], ["O", 0.81, 0.6381, 0.6575], ["Be", 0.0353, 0.2854, 0.7354], ["O", 0.3406, 0.6537, 0.6565], ["Ti", 0.7947, 0.9945, 0.7382]]}, "definitions": "The barrier for holes is the channel's valence edge less the insulator's, and that for electrons is the insulator's conduction edge less the channel's. By our own rule, the glass's valence edge passes over one filled level for every 20 anions, which in oxides usually puts it 0.2 to 0.7 eV under the highest, and with nitrogen can put it further. Its conduction edge passes over up to as many empty levels that are spread over fewer than ten atoms.", "run_times": ["r²SCAN and HSE06 on the channel's crystal (4 atoms): 11 s on 16 vCPUs (Intel Xeon).", "melt, quench and vibrations of the glass with PET-MAD, 6 runs (120 atoms): 2,439 to 3,404 s each on 4 vCPUs (AMD EPYC).", "r²SCAN relaxation of the glass in the DFT code, 6 runs (120 atoms): 126 to 853 s each on 16 vCPUs (AMD EPYC, Intel Xeon).", "levels of the glass in the DFT code, once with HSE06 and twice with dielectric-dependent PBE0, 6 runs (120 atoms): 189 to 798 s each on 16 vCPUs (AMD EPYC, Intel Xeon).", "melt and quench of the insulator on the channel with PET-MAD, 10 runs (309 atoms): 869 to 2,439 s each on 16 vCPUs (AMD EPYC, Intel Xeon).", "r²SCAN relaxation of the stack in the DFT code, 10 runs (399 atoms): 353 to 809 s each on 16 vCPUs (AMD EPYC, Intel Xeon)."]}